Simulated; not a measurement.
{"formula": "Bi2O2Te", "space_group": "I4/mmm", "property": "Seebeck coefficient against doping and temperature", "of": {"carriers": "holes"}, "method": {"name": "Boltzmann equation at a constant relaxation time, on HSE06's bands with spin–orbit coupling, as our own script fitted them to its levels and r²SCAN's", "program": "The DFT code and BoltzTraP2 26.3.1", "known_error": "In our tests on five undoped semimetals at 300 K, it had the wrong sign in two, and missed the measured coefficients by 8 to 79 μV/K, while it gave another, Fe₂VAl, a false gap of about 1 eV. In our tests on 16 doped crystals with gaps under 1 eV in r²SCAN, it missed 66 measured coefficients by 20 μV/K in the median, and nine in ten by under 70."}, "notes": ["BoltzTraP2 interpolated the bands from 321 k-points that symmetry leaves distinct, and misses further points near the edges by about 1 meV.", "The undoped values hang on the gap, and the coefficient above all on the assumption that electrons and holes have the same relaxation time.", "Each mass is that of one parabolic band with as many holes and the same conductivity or Seebeck coefficient. Those are of the holes alone, and count the undoped crystal's own among them.", "While one sign of carrier conducts, the coefficient depends on how the relaxation time changes with energy, and not on its length. The second set of values has scattering in proportion to the density of states, which in doped crystals missed measurements by more, nearly always falling short, and sometimes had the wrong sign.", "The highest power factor is sought among the dopings of 10¹⁷ to 10²¹ per cm³ that give the coefficient the carriers' own sign, and leave the Fermi level within 0.5 eV of the gap.", "Doping only moves the Fermi level in the static crystal's bands, which is crude at 10²¹ per cm³. Phonon drag and polarons are left out, and whether the crystal can be so doped or so heated isn't calculated.", "The remaining notes are on the crystal's structure and ground state.", "Without spin–orbit coupling, the gap in r²SCAN of a compound of Pb, Bi or Po can be far wider than the real one, as it is in PbTe and Bi₂Te₃.", "With spin–orbit coupling a gap in r²SCAN is usually too narrow, so it needn't be nearer the real one than the gap without."], "caution": "Some of these results are doubtful; see the notes after them.", "values": {"net_doping_per_cm3": [1e+18, 1e+19, 1e+20, 1e+21], "seebeck_coefficient_microvolt_per_K": {"300 K": [12, 135, 162, 28], "600 K": [-10, 18, 157, 56], "900 K": [-20, -8, 93, 80]}, "seebeck_coefficient_with_scattering_by_density_of_states_microvolt_per_K": {"300 K": [-137, -117, 117, 16], "600 K": [-101, -100, -9, 35], "900 K": [-84, -83, -53, 46]}, "seebeck_coefficient_by_axis_microvolt_per_K": {"a": {"300 K": [52, 169, 162, 27], "600 K": [20, 50, 170, 55], "900 K": [5, 18, 115, 80]}, "c": {"300 K": [-211, -237, 7, 38], "600 K": [-187, -195, -221, 76], "900 K": [-180, -184, -211, 81]}}, "conductivity_over_relaxation_time_1e18_per_ohm_m_s": {"300 K": [1.6, 1.8, 8.5, 66], "600 K": [6.2, 6.1, 9.6, 64], "900 K": [12, 12, 13, 61]}, "conductivity_over_relaxation_time_by_axis_1e18_per_ohm_m_s": {"a": {"300 K": [2.0, 2.4, 13, 98], "600 K": [7.9, 8.0, 14, 95], "900 K": [16, 16, 19, 90]}, "c": {"300 K": [0.73, 0.45, 0.17, 1.1], "600 K": [2.7, 2.4, 0.92, 1.1], "900 K": [5.0, 4.7, 2.7, 1.3]}}, "undoped_seebeck_coefficient_microvolt_per_K": {"300 K": -3, "600 K": -13, "900 K": -21}, "undoped_seebeck_coefficient_with_scattering_by_density_of_states_microvolt_per_K": {"300 K": -136, "600 K": -101, "900 K": -84}, "undoped_seebeck_coefficient_by_axis_microvolt_per_K": {"a": {"300 K": 36, "600 K": 17, "900 K": 4}, "c": {"300 K": -207, "600 K": -186, "900 K": -179}}, "undoped_conductivity_over_relaxation_time_1e18_per_ohm_m_s": {"300 K": 1.6, "600 K": 6.2, "900 K": 12}, "undoped_conductivity_over_relaxation_time_by_axis_1e18_per_ohm_m_s": {"a": {"300 K": 2.0, "600 K": 7.9, "900 K": 16}, "c": {"300 K": 0.78, "600 K": 2.8, "900 K": 5.0}}, "undoped_carriers_of_each_sign_per_cm3": {"300 K": 6.5e+18, "600 K": 2.7e+19, "900 K": 5.8e+19}, "fermi_level_below_the_valence_band_top_eV": {"300 K": [-0.06, -0.05, 0.02, 0.24], "600 K": [-0.09, -0.08, -0.01, 0.23], "900 K": [-0.12, -0.11, -0.05, 0.22]}, "conductivity_mass_in_electron_masses": {"300 K": [0.33, 0.33, 0.33, 0.43], "600 K": [0.35, 0.35, 0.36, 0.44], "900 K": [0.38, 0.38, 0.39, 0.47]}, "seebeck_mass_in_electron_masses": {"300 K": [1.7, 1.7, 1.5, 0.92], "600 K": [1.3, 1.3, 1.3, 0.94], "900 K": [1.2, 1.2, 1.2, 0.95]}, "highest_power_factor_over_relaxation_time_1e10_W_per_m_K2_s": {"300 K": 22, "600 K": 38, "900 K": 49}, "doping_at_that_power_factor_per_cm3": {"300 K": 1e+20, "600 K": 3e+20, "900 K": 5e+20}, "seebeck_coefficient_at_that_power_factor_microvolt_per_K": {"300 K": 153, "600 K": 132, "900 K": 121}, "gap_of_these_bands_eV": 0.05}, "structure": {"cell": {"a": 3.989, "c": 12.79}, "sites": [["Bi", "4e", 0, 0, 0.3458], ["O", "4d", 0, 0.5, 0.25], ["Te", "2a", 0, 0, 0]], "relaxed_in": "r²SCAN", "starting_structure": "a calculated one from the Materials Project"}, "ground_state": {"method": "r²SCAN", "program": "dft", "energy_above_hull_meV_per_atom": 0, "magnetic_order": "none"}, "notes_on_the_results": {"notes": ["The bands are r²SCAN's, corrected by a fit to HSE06's own levels at 53 k-points. Near the edges the fit misses a point that is left out of it by about 1 meV, on average.", "The bands have a gap of 0.05 eV, against an overlap of 0.08 eV in r²SCAN with spin–orbit coupling. A narrow gap or an overlap can change much with the method, and these results with it.", "Within 0.3 eV of their top, the valence bands have maxima at the zone-boundary point k = (0.5, 0, 0.5) (2 valleys). Here k is in the reciprocal axes of the conventional cell. Valleys with a barrier of under 15 meV between them count as one.", "The undoped crystal's own electrons and holes change the coefficient by 10 μV/K or more up to 10¹⁹ per cm³ at 300 K, up to 10²⁰ at 600 K and up to 10²⁰ at 900 K, and the second set's often at heavier doping and lower temperature too. Those values, of which some even have their sign reversed, hang on the gap, and on giving electrons and holes the same relaxation time.", "The values without an axis are for grains of all orientations side by side. It can conduct under 5% as well along c as it does at best, so the coefficient there is of little use, and a few carriers of the other sign can set it."]}, "run_times": {"this_property": ["r²SCAN+SOC single point with band energies, 2 runs (5 atoms, 200 k-points): 22 s (bands at 48 k-points) and 22 s (bands at 12 k-points) on 4 vCPUs (AMD EPYC).", "r²SCAN+SOC single point with band energies, 4 runs (5 atoms, 200 k-points): from 14 s (bands at 85 k-points) to 31 s (bands at 118 k-points) on 16 vCPUs, summing to 82 s.", "Gaussian-process model of a hybrid's correction to the bands, 3 runs: 1 s each on 4 vCPUs (Intel Xeon), summing to 3 s.", "HSE06+SOC single point with band energies, 2 runs (5 atoms, 75 k-points, light settings): 3.7 min (bands at 18 k-points) and 5.7 min (bands at 23 k-points) on 16 vCPUs (AMD EPYC).", "BoltzTraP2, band interpolation and Boltzmann transport (5 atoms, 3 bands, 321 irreducible k-points): 13 s on 4 vCPUs (Intel Xeon).", "BoltzTraP2, band interpolation and search for valleys (5 atoms, 3 bands, 321 irreducible k-points): 12 s on 4 vCPUs (Intel Xeon).", "Together these used 2.9 vCPU-hours."]}}